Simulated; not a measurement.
{"formula": "Y3IrAl3Sn2", "space_group": "P-62m", "property": "relaxed structure and formation energy", "method": {"name": "r²SCAN", "program": "dft", "known_error": "On alloys and other crystals with few anions or none in our tests, it missed measured formation enthalpies by 0.05 eV per atom and volumes by 1.5% on average. Its competing phases and elements may have used any of our builds. Put on one zero, their energies agreed within 0.13 meV per atom in nine of ten, but about one magnetic run in fifty ended in another state."}, "notes": ["A learned potential took the relaxation's first steps, and DFT finished it. No distortion of lower symmetry was looked for, except any that an order of spins or orbitals brings, so the crystal may be unstable against one.", "The values with spin–orbit coupling rest on a further run, with no atom moved. All the others leave it out.", "The hull is built from a list of measured and predicted phases of these elements, in the same method. Most of those were relaxed by a learned potential and then loosely by DFT, which in a few left the potential's cell as it was.", "In our tests the cohesive energies of 22 transition metals missed by 0.4 eV per atom on average, and a compound carries its elements' errors in proportion.", "The states at the Fermi level are averaged over about 0.1 eV.", "The formation energy is relative to hcp Y (ferromagnetic in r²SCAN, unlike the real metal; the moments lower that metal by about 40 meV per Y atom), fcc Ir, fcc Al and grey Sn.", "Our list of phases has no other structure of this formula, so none was compared.", "r²SCAN puts grey tin, the reference for Sn, about 0.1 eV per atom too far below white tin, the metal (against the real difference in Mehl et al., arXiv:2010.07168). So a metal's formation energy can be about 0.1 eV too high for each Sn atom, as our fit to measured intermetallics also finds, with a wide scatter. That changes its energy above the hull only where elemental Sn is a competing phase."], "structure": {"cell": {"a": 7.243, "c": 4.321}, "sites": [["Y", "3f", 0.3962, 0, 0], ["Ir", "1a", 0, 0, 0], ["Al", "3g", 0.7823, 0, 0.5], ["Sn", "2d", "1/3", "2/3", 0.5]], "relaxed_in": "r²SCAN", "before_relaxation": {"source": "a calculated one from the Open Quantum Materials Database", "space_group": "P-62m", "cell": {"a": 7.269, "c": 4.323}, "sites": [["Y", "3f", 0.3965, 0, 0], ["Ir", "1a", 0, 0, 0], ["Al", "3g", 0.7809, 0, 0.5], ["Sn", "2d", "1/3", "2/3", 0.5]]}}, "values": {"formation_energy_eV_per_atom": -0.862, "energy_above_hull_meV_per_atom": 50, "cohesive_energy_eV_per_atom": 4.95, "band_gap_eV": 0.0, "states_at_fermi_level_per_eV_per_atom": 0.24, "unenhanced_sommerfeld_coefficient_mJ_per_K2_per_mol_of_atoms": 0.56, "density_g_per_cm3": 6.57, "volume_Å3_per_atom": 21.81, "magnetic_order": "none", "formation_energy_with_spin_orbit_eV_per_atom": -0.861, "band_gap_with_spin_orbit_eV": 0.0, "states_at_fermi_level_with_spin_orbit_per_eV_per_atom": 0.24, "dimensions_of_bonding": 3, "is_polar": false, "nearest_neighbours_Å": {"Ir–Al": 2.67, "Y–Ir": 2.87, "Al–Sn": 2.92}, "neighbours": {"Y": "1 Ir at 2.87 Å, 4 Sn at 3.10 Å and 6 Al (4 at 3.30 and 2 at 3.53 Å)", "Ir": "6 Al at 2.67 Å and 3 Y at 2.87 Å", "Al": "2 Ir at 2.67 Å, 2 Al at 2.73 Å, 2 Sn at 2.92 Å and 6 Y (4 at 3.30 and 2 at 3.53 Å)", "Sn": "3 Al at 2.92 Å and 6 Y at 3.10 Å"}, "shortest_distances_of_other_pairs_Å": {"Y–Y": 3.85}, "lowest_mixture_of_other_formulas": [{"formula": "Y2Ir3Al9", "space_group": "Cmcm", "share_of_atoms": 0.518, "formation_energy_eV_per_atom": -0.941, "structure_is_from": "the Materials Project"}, {"formula": "Y5Sn4", "space_group": "Pnma", "share_of_atoms": 0.333, "formation_energy_eV_per_atom": -0.891, "structure_is_from": "the Materials Project"}, {"formula": "YSn", "space_group": "Cmcm", "share_of_atoms": 0.148, "formation_energy_eV_per_atom": -0.853, "structure_is_by_analogy": true}], "energy_above_that_mixture_meV_per_atom": 50}, "notes_on_the_results": {"notes": ["No lower state came from starting with parallel spins."]}, "run_times": {"relaxation_and_ground_state": ["The learned potential PET-MAD, first guess at the structure, which DFT may not use (9 atoms): 12 s on 4 vCPUs (AMD EPYC).", "r²SCAN single point, 5 runs (9 atoms): from 10 s (200 k-points, light settings) to 20 s (96 k-points, spin-polarised) on 4 vCPUs (AMD EPYC), summing to 75 s.", "r²SCAN relaxation (9 atoms, 225 k-points, 5 steps): 22 s on 4 vCPUs (AMD EPYC).", "r²SCAN single point with band energies (9 atoms, 324 k-points, bands at 116 k-points): 6 s on 16 vCPUs (AMD EPYC).", "r²SCAN single point with density of states (9 atoms, 112 k-points, 896-point k-mesh for the density of states): 19 s on 4 vCPUs (AMD EPYC).", "r²SCAN+SOC single point with density of states (9 atoms, 112 k-points, 896-point k-mesh for the density of states): 23 s on 16 vCPUs (AMD EPYC).", "Together these used 16 vCPU-minutes."]}}